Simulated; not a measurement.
{"formula": "GeSb2Te4", "space_group": "Pbam", "property": "dielectric response", "method": {"name": "r²SCAN perturbation theory for the field, and r²SCAN+rVV10 finite displacements for the vibrations, at 0 K", "program": "dft", "known_error": "In our tests against measurements, in r²SCAN, electronic permittivities of main-group and closed-shell compounds were typically 4% too high (65 crystals), and static ones from 20 to 40 were 16% off (20, mostly measured at room temperature)."}, "notes": ["The indices and the reflectance, at normal incidence, hold well below the gap and above the vibrations, and the polarisability is by Clausius and Mossotti's relation. A single permittivity is a mean over directions, and the single index and the reflectance follow from the mean electronic permittivity. The principal indices are listed lowest first, and the birefringence is their spread.", "Tensors have x along a and y in the plane of a and b, and a Born tensor is that of the atom at its site's listed position, with a row for each direction of the field. An element's sites are numbered in the structure's order.", "The listed frequencies are harmonic, at Γ and transverse, with each degenerate set given once. Stability away from Γ wasn't calculated.", "The values leave out spin–orbit coupling.", "The remaining notes are on the crystal's structure and ground state.", "Without spin–orbit coupling, a narrow gap in r²SCAN+rVV10 of a compound of Sb, Te, Hg or Tl can be too wide as well as too narrow."], "caution": "Some of these results are doubtful; see the notes after them.", "values": {"static_permittivity": 25.8, "electronic_permittivity": 17.6, "ionic_permittivity": 8.16, "refractive_index": 4.2, "principal_refractive_indices": [3.928, 4.133, 4.518], "birefringence": 0.591, "reflectance_below_the_gap": 0.379, "electronic_polarisability_Å3_per_formula_unit": 47.3, "static_permittivity_tensor": [[34.2, 0, 0], [0, 18.4, 0], [0, 0, 24.8]], "electronic_permittivity_tensor": [[20.4, 0, 0], [0, 15.4, 0], [0, 0, 17.1]], "born_charges_e": [{"site": "Ge", "mean": 2.94, "tensor": [[2.34, -0.35, 0], [-0.49, 2.3, 0], [0, 0, 4.2]]}, {"site": "Sb", "mean": 2.41, "tensor": [[3.48, 0.2, 0], [0.34, 2.41, 0], [0, 0, 1.33]]}, {"site": "Te1", "mean": -1.49, "tensor": [[-1.49, 0.33, 0], [0, -1.72, 0], [0, 0, -1.27]]}, {"site": "Te2", "mean": -2.38, "tensor": [[-3.15, -0.24, 0], [0.28, -1.84, 0], [0, 0, -2.16]]}], "infrared_active_frequencies_cm-1": [25, 33, 40, 43, 47, 79, 89, 97, 106, 110, 125, 139, 139, 164, 169, 178, 185], "permittivity_that_each_adds": [0.13, 0.02, 2.14, 0.05, 0.22, 1.37, 0.14, 1.82, 0.0, 0.0, 0.53, 0.97, 0.2, 0.08, 0.37, 0.11, 0.0], "other_optical_frequencies_cm-1": [24, 33, 34, 38, 49, 54, 58, 68, 88, 88, 96, 101, 105, 106, 107, 126, 128, 131, 158, 165, 171, 172], "highest_polar_longitudinal_frequency_cm-1": 185}, "measured": ["Measured on GeSb2Te4 (alloy, R-3m): highest zone-centre phonon 172.5 cm⁻¹ (film, Raman scattering at 633 nm).", "Measured on GeSb2Te4 (rock salt, Fm-3m): refractive index 3.6 (film, at 650 nm).", "Measured on GeSb2Te4 (amorphous): refractive index 4.1 (film, at 650 nm)."], "structure": {"cell": {"a": 8.022, "b": 14.026, "c": 4.152}, "sites": [["Ge", "2a", 0, 0, 0], ["Sb", "4h", 0.1686, 0.3593, 0.5], ["Te", "4g", 0.1021, 0.8003, 0], ["Te", "4h", 0.2444, 0.0512, 0.5]], "relaxed_in": "r²SCAN+rVV10", "starting_structure": "a calculated one from the Alexandria database"}, "ground_state": {"method": "r²SCAN+rVV10", "program": "dft", "energy_above_hull_meV_per_atom": 83, "magnetic_order": "none"}, "notes_on_the_results": {"notes": ["The least direct gap is only 0.30 eV in r²SCAN+rVV10, whose gaps are usually too narrow, so the electronic permittivity and the figures that grow with it may be too large. In our tests r²SCAN's ε∞ was 7% above measurement in GaAs, but 29% in Cu₂O, whose band edge has d states.", "Of the 8.16 that the ions add to the mean permittivity, 2.14 comes from the vibration at 40 cm⁻¹ (kinetic energy 84% Te), 1.82 from that at 97 cm⁻¹ (85% Ge and 11% Te) and 1.37 from that at 79 cm⁻¹ (73% Te and 24% Sb). The lowest vibration that adds 0.1 or more is at 25 cm⁻¹ (70% Te, 18% Sb and 11% Ge), and adds 0.13. The polar vibrations' mean frequency, weighted by what each adds and taken over inverse squares, is 60 cm⁻¹.", "The lowest optical vibration's kinetic energy is 71% Te, 17% Sb and 12% Ge, and the highest one's 40% Te, 33% Sb and 26% Ge.", "With so narrow a gap the electronic permittivity can be far off.", "The structure's symmetry forbids piezoelectricity.", "The remaining notes are on the crystal's structure and ground state.", "Another structure of this formula, one from Alexandria in space group R-3m, whose strongest bonds, judged by their lengths, form layers, lies 75 meV per atom below the crystal."]}, "run_times": {"this_property": ["r²SCAN+rVV10 finite-difference Γ-point phonons with their ground state (14 atoms, 84 k-points): 2.9 min on 16 vCPUs (AMD EPYC).", "r²SCAN DFPT permittivity and Born charges with their ground state (14 atoms, 84 k-points, further k-points of its own for the field's response): 2.1 min on 16 vCPUs (AMD EPYC).", "Together these used 79 vCPU-minutes."]}}